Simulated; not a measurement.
{"formula": "Cs2TiF6", "space_group": "Fm-3m", "property": "Seebeck coefficient against doping and temperature", "of": {"carriers": "electrons"}, "method": {"name": "Boltzmann equation at a constant relaxation time, on r²SCAN's bands with spin–orbit coupling", "program": "The DFT code and BoltzTraP2 26.3.1", "known_error": "In our only tests with gaps over 1 eV in r²SCAN, on three oxides and TiCoSb, whose gaps reach 2.2 eV, it fell short of all 14 measured coefficients, typically by a third."}, "notes": ["BoltzTraP2 interpolated the bands from 16 k-points that symmetry leaves distinct, and misses further points near the edges by about 1 meV.", "Each mass is that of one parabolic band with as many electrons and the same conductivity or Seebeck coefficient.", "While one sign of carrier conducts, the coefficient depends on how the relaxation time changes with energy, and not on its length. The second set of values has scattering in proportion to the density of states, which in doped crystals missed measurements by more, nearly always falling short, and sometimes had the wrong sign.", "Doping only moves the Fermi level in the static crystal's bands, which is crude at 10²¹ per cm³. Phonon drag and polarons are left out, and whether the crystal can be so doped or so heated isn't calculated.", "The remaining notes are on the crystal's structure and ground state.", "The gap of a halide in r²SCAN is typically 25 to 35% too narrow, by our tests."], "caution": "Some of these results are doubtful; see the notes after them.", "structure": {"cell": {"a": 9.034}, "sites": [["Cs", "8c", 0.25, 0.25, 0.25], ["Ti", "4a", 0, 0, 0], ["F", "24e", 0.2074, 0, 0]], "relaxed_in": "r²SCAN", "starting_structure": "a calculated one from the Materials Cloud three-dimensional crystals database, as copied in the data set Massive Atomic Diversity"}, "values": {"net_doping_per_cm3": [1e+18, 1e+19, 1e+20, 1e+21], "seebeck_coefficient_microvolt_per_K": {"300 K": [-834, -636, -437, -238], "600 K": [-869, -670, -472, -271], "900 K": [-879, -681, -482, -282]}, "seebeck_coefficient_with_scattering_by_density_of_states_microvolt_per_K": {"300 K": [-802, -603, -405, -206], "600 K": [-853, -655, -456, -256], "900 K": [-871, -673, -474, -274]}, "conductivity_over_relaxation_time_1e18_per_ohm_m_s": {"300 K": [0.00045, 0.0045, 0.045, 0.41], "600 K": [0.00019, 0.0019, 0.019, 0.18], "900 K": [0.00012, 0.0012, 0.012, 0.11]}, "fermi_level_above_the_conduction_band_bottom_eV": {"300 K": [-0.22, -0.16, -0.1, -0.04], "600 K": [-0.48, -0.36, -0.25, -0.12], "900 K": [-0.75, -0.57, -0.39, -0.21]}, "conductivity_mass_in_electron_masses": {"300 K": [62, 63, 63, 68], "600 K": [150, 150, 150, 160], "900 K": [240, 240, 240, 250]}, "seebeck_mass_in_electron_masses": {"300 K": [14, 14, 14, 13], "600 K": [9.1, 9.1, 9.1, 8.7], "900 K": [6.6, 6.6, 6.6, 6.3]}, "highest_power_factor_over_relaxation_time_1e10_W_per_m_K2_s": {"300 K": 2.3, "600 K": 1.3, "900 K": 0.89}, "doping_at_that_power_factor_per_cm3": {"300 K": 1e+21, "600 K": 1e+21, "900 K": 1e+21}, "seebeck_coefficient_at_that_power_factor_microvolt_per_K": {"300 K": -238, "600 K": -271, "900 K": -282}, "gap_of_these_bands_eV": 5.66}, "ground_state": {"method": "r²SCAN", "program": "dft", "energy_above_hull_meV_per_atom": 7, "magnetic_order": "none"}, "notes_on_the_results": {"notes": ["The electrons are so heavy that they may hop rather than move in bands, which the calculation assumes.", "The bands have a gap of 5.66 eV, against a gap of 5.68 eV without spin–orbit coupling.", "Within 0.3 eV of their bottom, the conduction bands have minima at X (3 valleys), at Γ (one valley, 0.04 eV higher) and at Γ (one valley, 0.07 eV higher). Valleys with a barrier of under 15 meV between them count as one.", "The highest power factor is sought among the dopings of 10¹⁷ to 10²¹ per cm³ that give the coefficient the carriers' own sign, and leave the Fermi level within 0.5 eV of the gap. At 300, 600 and 900 K it is still rising at one of those limits.", "The remaining notes are on the crystal's structure and ground state.", "The crystal lies 7 meV per atom above another structure of this formula, a measured one (COD 1567265) in space group P-3m1."]}, "run_times": {"this_property": ["r²SCAN+SOC single point with band energies (9 atoms, 4×4×4 k-mesh, bands at 16 k-points): 14 s on 4 vCPUs (Intel Xeon).", "r²SCAN+SOC single point with band energies (9 atoms, 4×4×4 k-mesh, bands at 40 k-points): 11 s on 16 vCPUs (Intel Xeon).", "BoltzTraP2, band interpolation and Boltzmann transport (9 atoms, 14 bands, 16 irreducible k-points): 7 s on 4 vCPUs (Intel Xeon).", "BoltzTraP2, band interpolation and search for valleys (9 atoms, 14 bands, 16 irreducible k-points): 3 s on 4 vCPUs (Intel Xeon).", "Together these used 4.5 vCPU-minutes."]}}